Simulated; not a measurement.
{"formula": "Pd8Pt2Te", "space_group": "C2/m", "property": "relaxed structure and formation energy", "method": {"name": "r²SCAN", "program": "dft", "known_error": "On alloys and other crystals with few anions or none in our tests, it missed measured formation enthalpies by 0.05 eV per atom and volumes by 1.5% on average. Its competing phases and elements may have used any of our builds. Put on one zero, their energies agreed within 0.13 meV per atom in nine of ten, but about one magnetic run in fifty ended in another state."}, "notes": ["A learned potential took the relaxation's first steps, and DFT finished it. No distortion of lower symmetry was looked for, except any that an order of spins or orbitals brings, so the crystal may be unstable against one.", "The values with spin–orbit coupling rest on a further run, with no atom moved. All the others leave it out.", "The hull is built from a list of measured and predicted phases of these elements, in the same method. Most of those were relaxed by a learned potential and then loosely by DFT, which in a few left the potential's cell as it was.", "In our tests the cohesive energies of 22 transition metals missed by 0.4 eV per atom on average, and a compound carries its elements' errors in proportion.", "The states at the Fermi level are averaged over about 0.1 eV.", "A label such as Pd1 counts that element's sites, in the structure's order.", "The formation energy is relative to fcc Pd (ferromagnetic in r²SCAN, unlike the real metal; the moments lower that metal by about 10 meV per Pd atom), fcc Pt and trigonal Te.", "Our list of phases has no other structure of this formula, so none was compared."], "values": {"formation_energy_eV_per_atom": -0.108, "energy_above_hull_meV_per_atom": 22, "cohesive_energy_eV_per_atom": 4.33, "band_gap_eV": 0.0, "states_at_fermi_level_per_eV_per_atom": 1.05, "unenhanced_sommerfeld_coefficient_mJ_per_K2_per_mol_of_atoms": 2.48, "density_g_per_cm3": 13.34, "volume_Å3_per_atom": 15.49, "magnetic_order": "none", "formation_energy_with_spin_orbit_eV_per_atom": -0.106, "band_gap_with_spin_orbit_eV": 0.0, "states_at_fermi_level_with_spin_orbit_per_eV_per_atom": 0.99, "dimensions_of_bonding": 3, "is_polar": false, "nearest_neighbours_Å": {"Pd–Pd": 2.74, "Pd–Pt": 2.75, "Pd–Te": 2.79}, "neighbours": {"Pd1": "8 Pd (3 at 2.77, 3 at 2.79 and 2 at 2.84 Å), 3 Pt (1 at 2.77 and 2 at 2.82 Å) and 1 Te at 2.79 Å", "Pd2": "8 Pd at 2.74 to 2.83 Å, 3 Pt (2 at 2.78 and 1 at 2.81 Å) and 1 Te at 2.81 Å", "Pd3": "7 Pd at 2.74 to 2.82 Å, 3 Pt (1 at 2.75 and 2 at 2.81 Å) and 2 Te at 2.85 Å", "Pd4": "9 Pd at 2.77 to 2.84 Å, 1 Pt at 2.78 Å and 2 Te at 2.79 Å", "Pt": "10 Pd at 2.75 to 2.82 Å and 2 Pt at 2.76 Å [cuboctahedron]", "Te": "12 Pd (6 at 2.79, 2 at 2.81 and 4 at 2.85 Å) [TePd₁₂ cuboctahedron]"}, "lowest_mixture_of_other_formulas": [{"formula": "Pd5Te", "space_group": "C2/m", "share_of_atoms": 0.545, "formation_energy_eV_per_atom": -0.208, "structure_is_by_analogy": true}, {"formula": "Pd5Pt3", "space_group": "R-3m", "share_of_atoms": 0.364, "formation_energy_eV_per_atom": -0.035, "structure_is_from": "Alexandria"}, {"formula": "PdPt", "space_group": "R-3m", "share_of_atoms": 0.091, "formation_energy_eV_per_atom": -0.04, "structure_is_from": "the Materials Project"}], "energy_above_that_mixture_meV_per_atom": 22}, "structure": {"cell": {"a": 14.297, "b": 3.991, "c": 6.15, "beta": 103.86}, "sites": [["Pd", "4i", 0.0914, 0, 0.4557], ["Pd", "4i", 0.1831, 0, 0.9066], ["Pd", "4i", 0.3616, 0, 0.8159], ["Pd", "4i", 0.4538, 0, 0.2732], ["Pt", "4i", 0.2726, 0, 0.3661], ["Te", "2a", 0, 0, 0]], "relaxed_in": "r²SCAN", "before_relaxation": {"source": "a calculated one from the Alexandria database", "space_group": "C2/m", "cell": {"a": 14.404, "b": 4.014, "c": 6.256, "beta": 104.47}, "sites": [["Pd", "4i", 0.0918, 0, 0.4559], ["Pd", "4i", 0.1834, 0, 0.9076], ["Pd", "4i", 0.362, 0, 0.8154], ["Pd", "4i", 0.4535, 0, 0.2736], ["Pt", "4i", 0.2729, 0, 0.3661], ["Te", "2a", 0, 0, 0]]}}, "notes_on_the_results": {"notes": ["The relaxed crystal is itself among the listed phases, one from Alexandria.", "No lower state came from starting with parallel or opposed spins."]}, "run_times": {"relaxation_and_ground_state": ["The learned potential PET-MAD, first guess at the structure, which DFT may not use (11 atoms): 18 s on 4 vCPUs (Intel Xeon).", "r²SCAN single point, 4 runs (11 atoms): from 16 s (200 k-points, light settings) to 24 s (72 k-points, spin-polarised) on 4 vCPUs (AMD EPYC), summing to 82 s.", "r²SCAN single point, 17 runs: from 8 s (11 atoms, 200 k-points, spin-polarised, light settings) to 46 s (22 atoms, 120 k-points, spin-polarised, light settings) on 16 vCPUs (AMD EPYC), summing to 4.7 min.", "r²SCAN relaxation (11 atoms, 225 k-points, 5 steps): 13 s on 16 vCPUs (AMD EPYC).", "r²SCAN single point with band energies (11 atoms, 280 k-points, bands at 398 k-points): 20 s on 16 vCPUs (AMD EPYC).", "r²SCAN single point with density of states (11 atoms, 135 k-points, 1,080-point k-mesh for the density of states): 14 s on 16 vCPUs (AMD EPYC).", "r²SCAN+SOC single point with density of states (11 atoms, 135 k-points, 1,080-point k-mesh for the density of states): 58 s on 16 vCPUs (AMD EPYC).", "Together these used 1.8 vCPU-hours."]}}